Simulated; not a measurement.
{"formula": "Pd4AuIn3", "space_group": "P4/mmm", "property": "optical response and colour of a metal", "method": {"name": "r²SCAN", "program": "dft", "known_error": "In our tests on 21 metals, its reflectance near 633 nm missed the measured one by 4 percentage points in the median, but by 19 to 28 in copper, TiN and AuAl₂, and in an earlier test by 38 in VN."}, "notes": ["The spectrum is that of independent particles, without local fields or spin–orbit coupling. The free electrons' damping isn't calculated, but taken as 0.1 eV. The transitions between bands are smeared by 0.1 eV, and their lifetimes, which would smooth peaks and dips, are left out.", "A reflectance is a flat surface's at normal incidence, and the colour is that of its mirror reflection in daylight. They and ε are means over polarisations. The film is free-standing and has that mean ε, and the sunlight is AM1.5G. The sphere is far smaller than the wavelength, and a value for a range is a mean over photon energy.", "The lowest plasmon is taken as the first energy at which ε₁ rises through zero with an ε₂ under 2, or under 5 if that zero is sharp. The strongest peak of energy loss can lie far higher. Over 8 eV ε₁ often grazes zero, so the plasmon can be many eV wide, and another zero could have counted. Its energy hasn't been tested against measurement."], "structure": {"cell": {"a": 4.516, "c": 6.685}, "sites": [["Pd", "4i", 0, 0.5, 0.2563], ["Au", "1a", 0, 0, 0], ["In", "1b", 0, 0, 0.5], ["In", "1c", 0.5, 0.5, 0], ["In", "1d", 0.5, 0.5, 0.5]], "relaxed_in": "r²SCAN", "starting_structure": "a calculated one from the Alexandria database"}, "values": {"unscreened_plasma_energy_of_free_electrons_eV": 6.72, "least_unscreened_plasma_energy_over_polarisations_eV": 6.66, "polarisation_of_plasmon_and_onset": "none, as they are those of the mean ε", "lowest_plasmon_eV": 11.15, "interband_onset_eV": null, "reflectance_percent": {"450 nm": 40, "550 nm": 44, "633 nm": 64, "650 nm": 67}, "permittivity_at_633_nm": {"ε1": -6.3, "ε2": 5.8}, "interband_ε2": {"0.5 eV": 85, "0.75 eV": 26, "1 eV": 12, "1.25 eV": 6.0, "1.5 eV": 3.8, "2 eV": 5.3, "3 eV": 8.1, "5 eV": 6.5}, "plasmonic_quality_−ε1/ε2_at_633_nm": 1.1, "colour_CIELAB": {"L*": 74, "a*": 13, "b*": 9, "C*": 15}, "sunlight_absorbed_by_an_opaque_piece_percent": 29, "daylight_through_a_10_nm_film_percent": 52, "width_of_hyperbolic_range_eV": 0.0, "absorption_of_a_small_sphere_in_water_um2_per_um3": {"400 to 700 nm": 31, "700 to 1350 nm": 3.1}, "mean_interband_ε2_from_800_to_2500_nm": 19}, "ground_state": {"method": "r²SCAN", "program": "dft", "energy_above_hull_meV_per_atom": 16, "magnetic_order": "none"}, "notes_on_the_results": {"notes": ["The free electrons' plasma energy is 6.72 eV (6.8 across c and 6.7 along c). The mean ε₁ first rises through zero at 3.53 eV, but with an ε₂ of 7.2 that is too damped to count as a plasmon. The lowest zero that is sharp, or has little loss, is the plasmon at 11.15 eV.", "Up to 8 eV, the mean ε₂ of the transitions between bands has a local peak of 8.3 at 2.8 eV. It is already over 1 at 0.3 eV, the lowest energy that is looked at, so no onset is given. A clear window, in which it stays under 1 just above the plasmon, is looked for only where the plasmon lies under 5 eV.", "At 633 nm, depending on the polarisation, it reflects 62% across c and 67% along c, a contrast of 6 points by the unrounded values.", "Between 0.5 and 5 eV, a small sphere of it in water absorbs with its most prominent peak at 2.18 eV, where its cross-section for each volume is 39 μm² per μm³ and ε is −4.3 + 5.9i for the polarisation that absorbs most. By 5 eV that cross-section has risen further, to 55. The sphere's plasmon needs ε₁ near −3.5 and a small ε₂.", "From 2.43 eV to 2.66 eV, ε₁ is negative for one polarisation and positive for another, and that is the widest of several such stretches. But to count as hyperbolic it has to be larger in size than ε₂ in both, and no such range is 0.05 eV wide. Within that stretch it comes nearest at 2.52 eV, where ε is 0.31 + 8.1i across c and −0.93 + 7.3i along c.", "The remaining notes are on the crystal's structure and ground state.", "The crystal's relaxation began in space group Pmma with 16 atoms in the primitive cell, and ended within 0.03 Å of the higher symmetry of space group P4/mmm."]}, "run_times": {"this_property": ["r²SCAN single point with independent-particle optics (8 atoms, 490 k-points, 245-point k-mesh for the optics, 129 bands, k·p interpolation between the k-points): 85 s on 4 vCPUs (Intel Xeon)."]}}